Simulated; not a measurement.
{"formula": "MgZnSe2", "space_group": "P-4m2", "property": "a dopant's or impurity's charge states, levels and formation energy", "of": {"defect": "interstitial O"}, "series": ["Guests between the atoms in MgZnSe2 (P-4m2)", "O between the atoms in different crystals"], "results": {"r²SCAN+rVV10": {"method": {"name": "r²SCAN+rVV10 supercell at one k-point, searched from several starting structures in PBEsol, with more supplied afterwards, corrected for its size, and set against HSE06's band edges, with the energies of the states that are stable or nearly so from a larger supercell of 96 atoms", "program": "VASP 6.6.1 for the supercells and the alignment of the band edges, and our DFT code for the host's permittivities, gap in HSE06 and competing phases, with our own scripts for the search, the relaxations and the size correction", "known_error": "As it's run here, against 10 measured levels of interstitials (all in Si or Ge), this method was 0.08 eV off on average, or 7% of the gap (18% at worst), where guessing mid-gap is 27% off. Any that it didn't find in the gap (2) count as at its edge. That passed our mark. The tests of the method as it's run here weren't blind: the calculation, and our rules for which values count, were refined after results on those cases had been seen, though nothing was fitted to them. Formation energies were checked only for 8 interstitial 3d metals in Si, and were 0.43 eV (16%) from measured ones on average, and mostly too low.", "formation_energies": "They are VASP's, all raised by 0.10 eV, which is our DFT code's difference from it on single points at a charge of 0, each with its own elements. That is because VASP's PAW files here are lighter."}, "values": {"host_band_gap_in_HSE06_eV": 2.94, "stable_charges": [1, 0, -2], "transition_levels": [{"charges": "+1/0", "above_valence_band_eV": 0.26, "below_conduction_band_eV": 2.69}, {"charges": "0/-2", "above_valence_band_eV": 1.84, "below_conduction_band_eV": 1.1}], "formation_energy_with_fermi_level_at_valence_band_top_eV": {"+2": 2.22, "+1": 2.11, "0": 2.37, "-2": 6.05}, "formation_energy_with_fermi_level_in_mid_gap_eV": 2.37, "growth_for_these_energies": {"favours_the_defect": "most", "chemical_potentials_from_elements_at_0_K_eV": {"O": -3.18}, "in_equilibrium_with": ["the phases into which the crystal would decompose, in its place", "solid MgSe₂ from the Materials Project", "solid MgSe from the Materials Project", "solid MgO from the Materials Project"]}, "unpaired_electrons": {"+1": 1, "0": 0, "-2": 0}}, "bader_charges": {"method": "Bader's partition of r²SCAN+rVV10's density in our DFT code, on VASP's structures and spins, in units of e. They are usually much smaller than formal charges.", "by_the_cell's_charge": {"+1": {"guest": -1.28, "nearest_neighbours": [{"element": "Mg", "count": 2, "mean_charge": 1.68, "in_the_perfect_crystal": 1.65}, {"element": "Se", "count": 1, "mean_charge": 0.27, "in_the_perfect_crystal": -1.25}]}, "0": {"guest": -1.32, "nearest_neighbours": [{"element": "Mg", "count": 2, "mean_charge": 1.68, "in_the_perfect_crystal": 1.65}, {"element": "Se", "count": 1, "mean_charge": -0.1, "in_the_perfect_crystal": -1.25}]}, "−2": {"guest": -1.51, "nearest_neighbours": [{"element": "Mg", "count": 2, "mean_charge": 1.68, "in_the_perfect_crystal": 1.65}, {"element": "Zn", "count": 2, "mean_charge": 0.98, "in_the_perfect_crystal": 0.85}]}}}, "second_code": {"method": "Our DFT code repeated the stable states in r²SCAN+rVV10 as single points on VASP's structures and spins, with its own PAW files and its own energies of the elements. It then searched each for a lower electronic state, with the spin free and the atoms held. The structures, the band edges, any change in a larger supercell and any hydrogen-like estimate are taken from the first calculation, so those aren't checked.", "levels_above_valence_band": {"(+1/0)": {"VASP_eV": 0.26, "dft_eV": 0.26, "difference_as_percent_of_the_gap": 0.1}, "(0/−2)": {"VASP_eV": 1.84, "dft_eV": 1.83, "difference_as_percent_of_the_gap": -0.3}}, "formation_energy_from_the_elements_in_mid_gap": {"VASP_eV": -0.91, "dft_eV": -0.81, "difference_as_percent": 11.4}, "search_by_charge": {"+1": "It found no state more than 0.05 eV lower.", "0": "It found no state more than 0.05 eV lower.", "−2": "It found no state more than 0.05 eV lower."}}, "g0w0": {"method": "Our DFT code ran G₀W₀ from r²SCAN, without spin–orbit coupling, on the host's own cell, with a k-mesh of 4×4×3, and on the defect's closed shells, with the supercell's 48 sites and one k-point. A closed shell's quasiparticle gives the level with the atoms held, and our own code corrects that for the cell's size, taking its charge as a point. VASP's energy of the relaxation that follows is added where an electron leaves, and subtracted where one arrives. A level that takes several electrons at once is the mean of its steps. These levels weren't converged in the cell's size or checked against measurements, and a d or f level can depend strongly on the functional from which G₀W₀ starts.", "host's_gap_eV": 3.52, "levels": {"(+1/0)": {"r²SCAN+rVV10's_level_as_percent_of_HSE06's_gap": 9, "G₀W₀'s_level_above_its_valence_band_eV": 0.27, "as_percent_of_its_gap": 8, "steps": [{"from_charge": 0, "to_charge": 1, "G₀W₀'s_level_with_the_atoms_held_eV": 0.04, "change_in_a_larger_supercell_eV": -0.05}]}, "(0/−2)": {"r²SCAN+rVV10's_level_as_percent_of_HSE06's_gap": 63, "G₀W₀'s_level_above_its_valence_band_eV": 2.19, "as_percent_of_its_gap": 62, "steps": [{"from_charge": 0, "to_charge": -1, "G₀W₀'s_level_with_the_atoms_held_eV": 4.2, "r²SCAN+rVV10's_relaxation_energy_eV": 1.13, "change_in_a_larger_supercell_eV": 0.02}, {"from_charge": -2, "to_charge": -1, "G₀W₀'s_level_with_the_atoms_held_eV": 1.12, "r²SCAN+rVV10's_relaxation_energy_eV": 0.2, "change_in_a_larger_supercell_eV": -0.03}]}}}}, "HSE06": {"method": {"name": "HSE06 supercell at one k-point, with the atoms relaxed from where r²SCAN+rVV10 left them after a search in PBEsol, and from the structures that were supplied afterwards, and corrected for its size, with r²SCAN+rVV10's changes of energy in a larger supercell of 96 atoms", "program": "Our DFT code, after the semilocal runs in VASP 6.6.1, with our own scripts for the search, the relaxations and the size correction", "known_error": "As it's run here, against 9 measured levels of interstitials (all in Si or Ge), this method was 0.13 eV off on average, or 12% of the gap (28% at worst), where guessing mid-gap is 26% off. Any that it didn't find in the gap (2) count as at its edge. That missed our pass mark, since it lacked over a fifth of the levels. It gave no value for 1 more. The tests of the method as it's run here weren't blind: the calculation, and our rules for which values count, were refined after results on those cases had been seen, though nothing was fitted to them."}, "values": {"host_band_gap_eV": 2.94, "stable_charges": [1, 0, -2], "transition_levels": [{"charges": "+1/0", "above_valence_band_eV": 0.2, "below_conduction_band_eV": 2.74}, {"charges": "0/-2", "above_valence_band_eV": 1.96, "below_conduction_band_eV": 0.98}], "capture_of_a_carrier": {"charge_before": 1, "captures": "electron", "zero_phonon_line_eV": 2.74, "relaxation_energy_eV": 0.59, "mean_phonon_energy_meV": 45, "huang_rhys_factor": 13.2, "classical_barrier_to_nonradiative_capture_eV": 1.97, "emission_peak_if_radiative_eV": 2.15, "emission_width_at_300_K_eV": 0.46}}}, "DD-RSH-CAM": {"method": {"name": "DD-RSH-CAM supercell at one k-point, with the atoms relaxed from where r²SCAN+rVV10 left them after a search in PBEsol, and from the structures that were supplied afterwards, and corrected for its size, with r²SCAN+rVV10's changes of energy in a larger supercell of 96 atoms", "program": "Our DFT code, after the semilocal runs in VASP 6.6.1, with our own scripts for the search, the relaxations and the size correction", "known_error": "As it's run here, against 9 measured levels of interstitials (all in Si or Ge), this method was 0.23 eV off on average, or 20% of the gap (54% at worst), and mostly too high, where guessing mid-gap is 26% off. Any that it didn't find in the gap (2) count as at its edge. That missed our pass mark, since it lacked over a fifth of the levels. It gave no value for 1 more. The tests of the method as it's run here weren't blind: the calculation, and our rules for which values count, were refined after results on those cases had been seen, though nothing was fitted to them."}, "values": {"host_band_gap_eV": 3.75, "stable_charges": [2, 1, 0, -2], "transition_levels": [{"charges": "+2/+1", "above_valence_band_eV": 0.34, "below_conduction_band_eV": 3.41}, {"charges": "+1/0", "above_valence_band_eV": 0.57, "below_conduction_band_eV": 3.19}, {"charges": "0/-2", "above_valence_band_eV": 2.35, "below_conduction_band_eV": 1.4}], "capture_of_a_carrier": {"charge_before": 1, "captures": "electron", "zero_phonon_line_eV": 3.19, "relaxation_energy_eV": 0.66, "mean_phonon_energy_meV": 48, "huang_rhys_factor": null, "classical_barrier_to_nonradiative_capture_eV": 2.43, "emission_peak_if_radiative_eV": 2.53, "emission_width_at_300_K_eV": 0.49}}}}, "formation_energy_from_the_elements_in_mid_gap": {"about": "The guest comes from its element at 0 K, and any atom that it replaces returns to its own, so no compound limits their chemical potentials. The Fermi level is in the middle of HSE06's gap, and each method has its own lowest charge there. The elements have r²SCAN's structures and magnetic orders in each method, but for weak moments and moves worth under 0.05 eV, and any change that r²SCAN found in a larger supercell is added in each. Unless it's noted otherwise, the r²SCAN and rev-vdW-DF2 values are VASP's, shifted by our DFT code's difference from it on single points in r²SCAN. The HSE06 value comes from the same code and supercells as its levels, with no dispersion forces. The rev-vdW-DF2 value comes from single points in VASP on r²SCAN's structures and spins, at each charge within 0.5 eV of the lowest in r²SCAN. HSE06's and rev-vdW-DF2's formation energies haven't been checked against measurements.", "r²SCAN+rVV10": {"program": "VASP, shifted towards our DFT code", "charge": 0, "energy_eV": -0.81}, "HSE06": {"program": "our DFT code", "charge": 0, "energy_eV": -0.55, "by_charge_with_fermi_level_at_valence_band_top_eV": {"+1": -0.75, "0": -0.55, "−2": 3.38}}, "rev-vdW-DF2": {"program": "VASP, shifted towards our DFT code", "charge": 0, "energy_eV": -0.89}, "agreement": {"on_the_sign": "they agree", "spread_eV": 0.34, "spread_as_percent_of_the_mean_size": 45}}, "explaining_quantities": {"about": "These are for the first supercell, and the charges that came out stable, except those whose energy is only an estimate. Each functional relaxes from the last one's structure, and stops once it's predicted to gain under 8 meV more (16 in r²SCAN, after its first step), so distances may be a few hundredths of an Å off its own minimum, or still the last one's. One k-point can split bonds that should be equal, by as much as 6% for a soft centre in a narrow gap, and so a splitting of that size doesn't show a real distortion. A guest's move off its site may be false too. Orbitals are Kohn–Sham ones at the supercell's one k-point, which misses the band edges, and count from that functional's own valence-band top with no correction for the cell's charge, so they aren't transition levels. The nearest atoms needn't all be bonded.", "host_band_edges_on_r²SCAN+rVV10's_structure_with_the_mean_potentials_aligned": {"r²SCAN+rVV10": {"valence_band_top_eV": 0.0, "conduction_band_bottom_eV": 2.42}, "HSE06": {"valence_band_top_eV": -0.35, "conduction_band_bottom_eV": 2.6}}, "host_static_permittivity_in_r²SCAN_principal_values": [7.8, 8.1, 8.1], "r²SCAN+rVV10": {"moments_and_shares": "within VASP's atomic spheres", "by_charge": {"+1": {"no_atom_moved_in_this_functional": true, "nearest_atoms_Å": {"Se": [1.8, 3.52], "Mg": [1.97, 1.99]}, "largest_move_of_a_host_atom_Å": 0.75, "the_cell's_moment_μB": 1, "moment_on_the_guest_μB": 0.08, "highest_filled_orbital": {"eV": -0.19, "percent_on_the_guest": 4}, "lowest_empty_orbital": {"eV": 0.16, "percent_on_the_guest": 11}}, "0": {"no_atom_moved_in_this_functional": true, "nearest_atoms_Å": {"Se": [1.84, 3.46], "Mg": [1.92, 1.97]}, "largest_move_of_a_host_atom_Å": 0.73, "the_cell's_moment_μB": 0, "highest_filled_orbital": {"eV": 0.09, "percent_on_the_guest": 12}, "lowest_empty_orbital": {"eV": 2.91, "percent_on_the_guest": 22}}, "-2": {"no_atom_moved_in_this_functional": true, "nearest_atoms_Å": {"Mg": [1.96, 1.96], "Zn": [2.02, 2.02]}, "largest_move_of_a_host_atom_Å": 0.59, "the_cell's_moment_μB": 0, "highest_filled_orbital": {"eV": 0.37}, "lowest_empty_orbital": {"eV": 3.48, "percent_on_the_guest": 0}}}}, "HSE06": {"moments_and_shares": "Hirshfeld's and Voronoi's, in our DFT code", "by_charge": {"+1": {"nearest_atoms_Å": {"Se": [1.76, 3.55], "Mg": [1.98, 2.0]}, "largest_move_of_a_host_atom_Å": 0.75, "the_cell's_moment_μB": 1, "moment_on_the_guest_μB": 0.11, "highest_filled_orbital": {"eV": -0.21, "percent_on_the_guest": 3}, "lowest_empty_orbital": {"eV": 0.86, "percent_on_the_guest": 10}}, "0": {"nearest_atoms_Å": {"Se": [1.83, 3.45], "Mg": [1.92, 1.97]}, "largest_move_of_a_host_atom_Å": 0.72, "the_cell's_moment_μB": 0, "highest_filled_orbital": {"eV": 0.04, "percent_on_the_guest": 8}, "lowest_empty_orbital": {"eV": 3.63, "percent_on_the_guest": 12}}, "-2": {"nearest_atoms_Å": {"Mg": [1.96, 1.96], "Zn": [2.01, 2.02]}, "largest_move_of_a_host_atom_Å": 0.59, "the_cell's_moment_μB": 0, "highest_filled_orbital": {"eV": 0.26, "percent_on_the_guest": 14}, "lowest_empty_orbital": {"eV": 4.07, "percent_on_the_guest": 0}}}}, "DD-RSH-CAM": {"moments_and_shares": "Hirshfeld's and Voronoi's, in our DFT code", "by_charge": {"+2": {"nearest_atoms_Å": {"Zn": [1.93, 2.09], "Mg": [2.01, 2.06]}, "largest_move_of_a_host_atom_Å": 2.72, "the_cell's_moment_μB": 0, "highest_filled_orbital": {"eV": -0.24, "percent_on_the_guest": 0}, "lowest_empty_orbital": {"eV": 2.66, "percent_on_the_guest": 2}}, "+1": {"nearest_atoms_Å": {"Se": [1.73, 3.55], "Mg": [1.97, 1.99]}, "largest_move_of_a_host_atom_Å": 0.75, "the_cell's_moment_μB": 1, "moment_on_the_guest_μB": 0.11, "highest_filled_orbital": {"eV": -0.23, "percent_on_the_guest": 2}, "lowest_empty_orbital": {"eV": 1.6, "percent_on_the_guest": 10}}, "0": {"nearest_atoms_Å": {"Se": [1.81, 3.45], "Mg": [1.91, 1.97]}, "largest_move_of_a_host_atom_Å": 0.71, "the_cell's_moment_μB": 0, "highest_filled_orbital": {"eV": 0.04, "percent_on_the_guest": 7}, "lowest_empty_orbital": {"eV": 4.41, "percent_on_the_guest": 11}}, "-2": {"nearest_atoms_Å": {"Mg": [1.93, 1.93], "Zn": [1.99, 1.99]}, "largest_move_of_a_host_atom_Å": 0.61, "the_cell's_moment_μB": 0, "highest_filled_orbital": {"eV": 0.21, "percent_on_the_guest": 6}, "lowest_empty_orbital": {"eV": 4.88, "percent_on_the_guest": 0}}}}}, "structure": {"host": {"relaxed_in": "r²SCAN+rVV10", "relaxed_by": "our DFT code", "cell": {"a": 4.081, "c": 5.816}, "sites": [["Mg", "1a", 0, 0, 0], ["Zn", "1c", 0.5, 0.5, 0.5], ["Se", "2g", 0, 0.5, 0.2628]], "starting_structure": "an ordered model of a disordered alloy, made by putting other elements into a structure from the Materials Project or the Crystallography Open Database and relaxing it with the learned potential PET-OMat"}, "defect_in_r²SCAN+rVV10": {"supercell_vectors_Å": [[-4.081, -8.161, -5.816], [4.081, -8.161, 5.816], [-8.161, 4.081, 5.816]], "the_16_nearest_atoms_from_the_guest_by_charge_Å": {"+1": [["Se", 0.3, 0.01, -1.77], ["Mg", -1.86, 0.03, 0.62], ["Mg", 1.86, 0.02, 0.71], ["Se", -2.02, -2.06, 2.02], ["Zn", 0.03, 2.34, -2.69], ["Se", -2.04, 2.11, 2.06], ["Zn", 0.07, -2.34, -2.72], ["Se", 2.08, -2.1, 2.03], ["Se", 2.05, 2.13, 2.05], ["Se", 3.82, 0.01, -1.06], ["Se", -3.81, 0.0, -1.08], ["Zn", 0.03, -2.06, 3.39], ["Zn", 0.0, 2.1, 3.42], ["Se", -0.03, -4.08, -1.07], ["Se", 0.05, 4.09, -1.05], ["Mg", 2.05, -4.03, 0.39]], "0": [["Se", 0.48, 0.04, -1.78], ["Mg", -1.85, 0.03, 0.51], ["Mg", 1.91, 0.04, 0.48], ["Se", -1.99, -2.06, 1.94], ["Se", -2.01, 2.12, 1.95], ["Se", 2.13, -2.04, 1.91], ["Zn", 0.03, -2.16, -2.79], ["Se", 2.11, 2.12, 1.91], ["Zn", 0.02, 2.24, -2.78], ["Zn", 0.08, -2.03, 3.27], ["Zn", 0.06, 2.11, 3.27], ["Se", -3.81, 0.02, -1.18], ["Se", 0.03, -4.01, -1.2], ["Se", 4.05, 0.04, -1.07], ["Se", 0.07, 4.09, -1.2], ["Mg", 2.08, -3.98, 0.29]], "-2": [["Mg", 1.65, 0.02, -1.05], ["Mg", -1.65, -0.02, -1.06], ["Zn", 0.03, -1.61, 1.22], ["Zn", -0.02, 1.6, 1.24], ["Se", 0.02, -0.01, -3.06], ["Se", -2.14, -2.24, 0.18], ["Se", 2.21, 2.18, 0.25], ["Se", -2.22, 2.17, 0.22], ["Se", 2.26, -2.15, 0.22], ["Se", 0.04, -0.01, 3.14], ["Se", -3.85, -0.02, -2.73], ["Se", 3.9, 0.02, -2.67], ["Zn", 0.05, 2.03, -4.32], ["Mg", 2.09, -4.09, -1.34], ["Zn", -0.02, -2.06, -4.33], ["Mg", -2.07, 4.12, -1.36]]}}}, "notes": {"on all the methods": ["Charges from +2 to −2 were calculated, in a supercell of 48 atoms whose images lie 10.8 Å apart. There, at one mean-value k-point, away from Γ, VASP relaxed 106 defect structures with PBEsol, and then, with r²SCAN+rVV10, the best at each charge that the defect held. A relaxation stops, often at its first step in the second functional, once it is predicted to gain under 4 meV more in the first or 8 meV in the second (16 after its first step), and that gain is counted. One that runs out of steps may have up to 50 meV left. The size correction (after Kumagai and Oba) uses a static permittivity of 7.8 to 8.1 by axis. Of the structures in PBEsol, 64 began from random places, at charges of +1, 0 and −2. An earlier best structure at each such charge was also relaxed further in PBEsol, towards a tolerance of 0.2 meV. Where PBEsol left other forms near the best there, the lowest few were relaxed in r²SCAN+rVV10 too. Last, ten in PBEsol began from the best structure of a nearby charge. That stage found no clearly lower state that is counted. After all that, one more structure was supplied, since other runs of ours suggested a lower state or a further stable charge. At +2 there was one that we had reached by relaxations, at this charge or others, from a starting structure with the guest in a host atom's place and that atom beside it. That one was relaxed in r²SCAN+rVV10 in the first supercell and, if it was sound there, in the larger one, which decides. That lowered r²SCAN+rVV10's own state by 0.63 eV at +2. Each form that we had reached so was also tried in PBEsol at any nearby charge where it seemed promising, and only the best were supplied.", "But for what was supplied, only its likeliest places and some random ones were calculated, so a lower one may have been missed.", "A guest that takes a host atom's site, and leaves that atom between the others, can count as this defect too, but the search often misses such forms. The values aren't compared with those of the two as separate defects, which may cost less.", "Only the nearest neighbours are listed, so longer bonds may be left out.", "Every value leaves out spin–orbit coupling, which in r²SCAN+rVV10 narrows the host's gap by 0.12 eV (5%).", "The host was relaxed with its symmetry kept. On a coarser k-mesh that both codes took, VASP's gap with the supercell's PAW files differs from our DFT code's in HSE06 by −0.015 eV (−0.5%), and in DD-RSH-CAM by −0.023 eV (−0.6%).", "DD-RSH-CAM's share of exact exchange comes from the electronic permittivity in r²SCAN, and wasn't made self-consistent. Fitted to the screening in the random-phase approximation on r²SCAN's bands, its inverse range is 1.19 Å⁻¹.", "The search can still miss a lower structure. In 91 settled defects of a random sample, twelve further random starting structures at each charge that they held lowered the least energy at some Fermi level by over 0.1 eV in 11, in r²SCAN's first supercell. The median of those falls was 0.4 eV (17% of the gap), and the largest 1.9 eV. Counting unstable charges too, 27 of 424 states fell by over 0.1 eV. This record's search had one more round than was tested there, and how often that still misses a structure wasn't measured.", "To scale any error here, 0.1 eV is 3.4% of this crystal's gap in HSE06. The tests and other runs of ours that the methods' notes cite mostly used earlier builds of the programs."], "on r²SCAN+rVV10": ["Aligned by the mean electrostatic potential, HSE06's valence-band top lies 0.35 eV below r²SCAN+rVV10's, and its conduction-band bottom 0.17 eV above r²SCAN+rVV10's, whose gap is 2.42 eV with the supercell's settings. Unless it is said below, a deep level stays put while those edges move, so its depth changes by that edge's shift.", "With r²SCAN+rVV10, VASP also relaxed the states that are stable or nearly so in a larger supercell, of 96 atoms whose images lie 14.2 Å apart, and corrected them likewise. That changed their energies by +0.16 eV at +2, +0.06 eV at +1, +0.01 eV at 0, +0.03 eV at −1, +0.08 eV at −1 with the hole trapped, +0.08 eV at −1 with the hole trapped in another way and 0.00 eV at −2. The results include those changes, while the structures and the relaxation that follows a capture are the first cell's. Any other charge takes the change of the nearest one that was repeated without a trapped carrier. Counting from the valence-band top, the first cell alone gave (+1/0) at 0.30 eV; (0/−2) at 1.85 eV.", "The level (0/−2) takes more than one electron at once (negative U), and there the charge −1 lies 0.49 eV higher with its hole self-trapped (and its self-interaction taken out).", "At a charge of −2, it has 2 Mg at 1.96 Å and 2 Zn at 2.02 Å. At a charge of 0, it has 1 Se at 1.84 Å and 2 Mg at 1.92 to 1.97 Å, and one Se atom has moved 0.7 Å away from it. At a charge of +1, with one unpaired electron and 49% of the atoms' spin on one Se, it has 1 Se at 1.80 Å and 2 Mg at 1.97 to 1.99 Å, and one Se atom has moved 0.7 Å away from it.", "At a charge of +2 it or the atoms near it can rearrange, but the best such structure that was found misses being stable by 0.10 eV where it comes nearest: it has 2 Zn at 1.94 to 2.11 Å and 2 Mg at 2.03 to 2.08 Å, and one Se atom has moved 2.7 Å away from it, and two Se have formed a bond of 2.40 Å.", "These energies put the crystal 29 meV per atom above its competing phases of other formulas, which is within the functional's error, so it is taken as level with them, which narrows the chemical potentials' range or fixes them. From its element at 0 K, whatever else that would form, it costs 3.18 eV less.", "The following capture's numbers are only for information, and aren't settled, since one of its two states is never stable. At a charge of −1 the defect can capture an electron from the conduction-band bottom, which frees 1.59 eV. The atoms then move, by 4.4 amu^½ Å in mass-weighted distance, and give 0.70 eV to phonons, so the emission peaks at 0.89 eV. Of that relaxation, 0.14 eV is the correction for the cell's size, mostly for the ions' polarisation beyond it. The motion and its forces are only those within the cell. By the forces that set off that motion, the phonons' mean energy is 26 meV, and so the Huang–Rhys factor is 27. That makes the band 0.32 eV wide at half its height in the cold, and 0.47 eV at 300 K. The two states' parabolas cross 0.28 eV up, which is the classical barrier to capture without light. Any error in HSE06's gap passes into these energies. This capture is at the level (−1/−2), 1.35 eV above the valence-band top and 1.59 eV below the conduction-band bottom. That isn't among the levels above, since the state at a charge of −1 misses being stable by 0.49 eV where it comes nearest. In that state the hole traps itself. 52% of its orbital is on one O, with 28% in all on two Se nearby. The O's 2 bonds to Mg, of 1.96 Å, lengthen by 0.06 Å, and its 2 bonds to Zn, of 2.02 Å, lengthen by between 0.12 and 0.24 Å.", "With the Fermi level at the valence-band top, the formation energy is 4.70 eV at a charge of −1. By these runs that charge is never stable.", "O₂ is taken as no richer than at 1000 K and 1 bar, and all else is at 0 K.", "The level (+1/0) lies inside r²SCAN's own valence band, and would leave the gap if it moved with that edge to HSE06's. HSE06 often makes so wide a gap too narrow, by a few tenths of an eV or, in the widest, by over 2 eV, so levels may lie further from one edge or both than is given, and one just inside the true gap may be missed. The edges' error also passes into the formation energies of charged states, and of those with a shallow or localised carrier.", "The chemical potentials rest on energies at 0 K in r²SCAN+rVV10, by our DFT code, of the elements, the host and any competing phases, each relaxed within its symmetry and searched for lower magnetic states in small cells. Those phases were picked from lists of known and predicted crystals by earlier calculations and learned potentials' estimates, so one may have been missed. Unmeasured cells that seem to be only the host with a little of the guest weren't counted."], "on HSE06": ["Our DFT code then relaxed the perfect cell and seven of the defect's structures in HSE06, on the same lattice but without dispersion forces. The perfect cell's atoms moved by up to 0.01 Å, which gained 0.00 eV, and the defect's structures were given the same moves beforehand. The valence-band top and the gap of 2.94 eV are HSE06's by our DFT code for the crystal's own cell, whose atoms were relaxed likewise, but on a k-mesh and with its symmetry kept. That hardly changed the gap.", "At each structure's end our DFT code searched for a lower electronic state, with the net spin free. The atoms were held in that search, so it can miss a state that is lower only once they have moved. For the states that count it found none more than 0.03 eV lower.", "Last, this hybrid relaxed the defect straight from each supplied structure. At +2 that gave the state that counts, whose gain on relaxing is from there.", "With r²SCAN+rVV10, VASP also relaxed the states that are stable or nearly so in a larger supercell, of 96 atoms whose images lie 14.2 Å apart, and corrected them likewise. That changed their energies by +0.16 eV at +2, +0.06 eV at +1, +0.01 eV at 0, +0.08 eV at −1 and 0.00 eV at −2. HSE06 wasn't run in that cell, and its energies at those charges are given the same changes. Any other charge takes the change of the nearest one that was repeated without a trapped carrier. Where its own hole is spread and not trapped, that state takes the change of the one without it.", "As the Fermi level rises through the gap, the defect's charge goes from +1 to 0, then −2. (+1/0) lies 0.20 eV above the valence-band top and 2.74 eV below the conduction-band bottom. (0/−2) lies 1.96 eV above the valence-band top and 0.98 eV below the conduction-band bottom. It takes more than one electron at once (negative U), and there the charge −1 lies 0.99 eV higher.", "Counting from the valence-band top, the study from r²SCAN+rVV10's energies, in the same gap, has (+1/0) at 0.26 eV; (0/−2) at 1.84 eV.", "At a charge of −2, it has 2 Mg at 1.96 Å and 2 Zn at 2.02 Å. At a charge of 0, it has 1 Se at 1.83 Å and 2 Mg at 1.92 to 1.97 Å, and one Se atom has moved 0.7 Å away from it. At a charge of +1, with one unpaired electron and 59% of the atoms' spin on one Se, it has 1 Se at 1.76 Å and 2 Mg at 1.99 Å, and one Se atom has moved 0.8 Å away from it.", "At a charge of +2 it can rearrange, but the best such structure that was found misses being stable by 0.02 eV where it comes nearest: it has 2 Zn at 1.94 to 2.11 Å and 2 Mg at 2.03 to 2.08 Å, and one Se atom has moved 2.7 Å away from it, and two Se have formed a bond of 2.37 Å.", "The defect's own relaxation in HSE06 gained 0.01 eV at +2, 0.04 eV at +1, 0.01 eV at 0, 0.01 eV at −1 and 0.01 eV at −2.", "At a charge of +1 the defect can capture an electron from the conduction-band bottom, which frees 2.74 eV. The atoms then move, by 4.6 amu^½ Å in mass-weighted distance, and give 0.59 eV to phonons, so the emission peaks at 2.15 eV. Of that relaxation, 0.13 eV is the correction for the cell's size, mostly for the ions' polarisation beyond it. The motion and its forces are only those within the cell. By the forces that set off that motion, the phonons' mean energy is 45 meV, and so the Huang–Rhys factor is 13. That makes the band 0.38 eV wide at half its height in the cold, and 0.46 eV at 300 K. The two states' parabolas cross 2.0 eV up, which is the classical barrier to capture without light. Any error in HSE06's gap passes into these energies. Stiff modes rule the phonons' mean energy, so the Huang–Rhys factor is a lower bound. This hybrid's light, as it's calculated here, wasn't checked against measurement.", "HSE06 often makes so wide a gap too narrow, by a few tenths of an eV or, in the widest, by over 2 eV, so levels may lie further from one edge or both than is given, and one just inside the true gap may be missed.", "The search can miss holes that are trapped on separate anions, and the hybrid was given a further start for them only where its notes say so, on one choice of atoms. So a state with several holes may lie lower than any here, by some tenths of an eV or more, which would move or add levels on the valence band's side."], "on DD-RSH-CAM": ["Our DFT code then relaxed the perfect cell and seven of the defect's structures in DD-RSH-CAM, on the same lattice but without dispersion forces. The perfect cell's atoms moved by up to 0.02 Å, which gained 0.04 eV, and the defect's structures were given the same moves beforehand. The valence-band top and the gap of 3.75 eV are DD-RSH-CAM's by our DFT code for the crystal's own cell, whose atoms were relaxed likewise, but on a k-mesh and with its symmetry kept. That widened the gap by 0.01 eV. DD-RSH-CAM's share of exact exchange falls from 100% at short range to 19% at long range, which is the inverse of the crystal's electronic permittivity, and is half way between at 0.4 Å.", "At each structure's end our DFT code searched for a lower electronic state, with the net spin free. The atoms were held in that search, so it can miss a state that is lower only once they have moved. For the states that count it found none more than 0.03 eV lower.", "Last, this hybrid relaxed the defect straight from each supplied structure. At +2 that gave the state that counts, whose gain on relaxing is from there.", "With r²SCAN+rVV10, VASP also relaxed the states that are stable or nearly so in a larger supercell, of 96 atoms whose images lie 14.2 Å apart, and corrected them likewise. That changed their energies by +0.16 eV at +2, +0.06 eV at +1, +0.01 eV at 0, +0.08 eV at −1 and 0.00 eV at −2. DD-RSH-CAM wasn't run in that cell, and its energies at those charges are given the same changes. Any other charge takes the change of the nearest one that was repeated without a trapped carrier. Where its own hole is spread and not trapped, that state takes the change of the one without it.", "As the Fermi level rises through the gap, the defect's charge goes from +2 to +1, then 0, then −2. (+2/+1) lies 0.34 eV above the valence-band top and 3.41 eV below the conduction-band bottom. (+1/0) lies 0.57 eV above the valence-band top and 3.19 eV below the conduction-band bottom. (0/−2) lies 2.35 eV above the valence-band top and 1.40 eV below the conduction-band bottom. It takes more than one electron at once (negative U), and there the charge −1 lies 0.83 eV higher.", "Counting from the valence-band top, the study from r²SCAN+rVV10's energies, in HSE06's gap of 2.9 eV, has (+1/0) at 0.26 eV; (0/−2) at 1.84 eV. That puts (+1/0) 2.68 eV and (0/−2) 1.10 eV below HSE06's conduction-band bottom.", "At a charge of −2, it has 2 Mg at 1.93 Å and 2 Zn at 1.99 Å. At a charge of 0, it has 1 Se at 1.81 Å and 2 Mg at 1.91 to 1.97 Å, and one Se atom has moved 0.7 Å away from it. At a charge of +1, with one unpaired electron and 64% of the atoms' spin on one Se, it has 1 Se at 1.73 Å and 2 Mg at 1.98 Å, and one Se atom has moved 0.8 Å away from it. At a charge of +2, it has 2 Zn at 1.93 to 2.09 Å and 2 Mg at 2.01 to 2.06 Å, and one Se atom has moved 2.7 Å away from it, and two Se have formed a bond of 2.35 Å.", "The defect's own relaxation in DD-RSH-CAM gained 0.05 eV at +2, 0.08 eV at +1, 0.03 eV at 0, 0.32 eV at −1 and 0.03 eV at −2.", "At a charge of +1 the defect can capture an electron from the conduction-band bottom, which frees 3.19 eV. The atoms then move, by 4.8 amu^½ Å in mass-weighted distance, and give 0.66 eV to phonons, so the emission peaks at 2.53 eV. Of that relaxation, 0.13 eV is the correction for the cell's size, mostly for the ions' polarisation beyond it. The motion and its forces are only those within the cell. By the forces that set off that motion, the phonons' mean energy is 48 meV. That makes the band 0.42 eV wide at half its height in the cold, and 0.49 eV at 300 K. The two states' parabolas cross 2.4 eV up, which is the classical barrier to capture without light. Any error in DD-RSH-CAM's gap passes into these energies. Stiff modes rule the phonons' mean energy, and far softer ones the atoms' motion, so that Huang–Rhys factor can't be trusted. This hybrid's light, as it's calculated here, wasn't checked against measurement.", "The charge +1 is stable by only 0.11 eV, which is within this method's error, so it may not be stable at all.", "The search can miss holes that are trapped on separate anions, and the hybrid was given a further start for them only where its notes say so, on one choice of atoms. So a state with several holes may lie lower than any here, by some tenths of an eV or more, which would move or add levels on the valence band's side.", "At a charge of +2 it has in effect taken one Se's site in the first supercell, so the atom without a site is the host's."]}, "run_times": ["HSE06 single point, with a search for lower states, in our DFT code, 2 runs (48 to 49 atoms): 280 to 539 s each on 8 vCPUs (AMD EPYC, Intel Xeon).", "HSE06 relaxation, with a search for lower states, in our DFT code, 7 runs (48 to 49 atoms): 383 to 2,616 s each on 8 vCPUs (AMD EPYC, Intel Xeon).", "HSE06 band edges of the host in our DFT code, 2 runs (4 atoms): 9 to 10 s each on 16 vCPUs (AMD EPYC).", "HSE06 relaxation of the host's own cell in our DFT code (4 atoms): 27 s on 8 vCPUs (Intel Xeon).", "DD-RSH-CAM single point, with a search for lower states, in our DFT code, 2 runs (48 to 49 atoms): 435 to 453 s each on 8 vCPUs (AMD EPYC, Intel Xeon).", "DD-RSH-CAM relaxation, with a search for lower states, in our DFT code, 7 runs (48 to 49 atoms): 594 to 4,010 s each on 8 vCPUs (AMD EPYC, Intel Xeon).", "DD-RSH-CAM band edges of the host in our DFT code, 2 runs (4 atoms): 13 s each on 16 vCPUs (AMD EPYC).", "DD-RSH-CAM relaxation of the host's own cell in our DFT code (4 atoms): 16 s on 8 vCPUs (Intel Xeon).", "HSE06 relaxation, with a search for lower states, in our DFT code (49 atoms): 16 s on one H100.", "DD-RSH-CAM relaxation, with a search for lower states, in our DFT code (49 atoms): 27 s on one H100.", "HSE06 single point of a reference in our DFT code (2 atoms): 10 s on 8 vCPUs (AMD EPYC).", "r²SCAN+rVV10 single point, with a search for lower states, in our DFT code, 4 runs (48 to 49 atoms): 38 to 79 s each on 8 vCPUs (AMD EPYC, Intel Xeon).", "r²SCAN+rVV10 single point of a reference in our DFT code (2 atoms): 19 s on 8 vCPUs (AMD EPYC).", "G₀W₀ of the host in our DFT code (4 atoms): 9 s on 16 vCPUs (AMD EPYC).", "G₀W₀ of a doped supercell in our DFT code, 2 runs (49 atoms): 253 to 320 s each on 16 vCPUs (AMD EPYC, Intel Xeon)."]}